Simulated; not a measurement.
{"formula": "K3Lu(BO3)2", "space_group": "Pnnm", "property": "refractive index and optical absorption", "method": {"name": "r²SCAN by independent particles, moved to HSE06's gap, without excitons, local fields, phonons or spin–orbit coupling", "program": "dft", "known_error": "In our tests on 54 crystals with direct gaps over 1.2 eV, it missed the refractive index measured below the gap by 3% on average, while Abbe numbers were about a quarter too high, and absorption near the edge was often only half the measured."}, "notes": ["r²SCAN puts lutetium's filled 4f level too high, so it may form the valence top here or mix into it, where a real crystal's doesn't.", "The remaining notes are on the crystal's structure and ground state.", "The gap in r²SCAN is typically 20 to 30% too narrow, by our tests."], "structure": {"cell": {"a": 6.749, "b": 9.26, "c": 5.483}, "sites": [["K", "2a", 0, 0, 0], ["K", "4g", 0.2273, 0.3326, 0], ["Lu", "2d", 0, 0.5, 0.5], ["B", "4g", 0.2347, 0.6666, 0], ["O", "4g", 0.3095, 0.8057, 0], ["O", "8h", 0.1962, 0.597, 0.2183]], "relaxed_in": "r²SCAN", "starting_structure": "a calculated one from the Alexandria database"}, "values": {"refractive_index_at_long_wavelengths": 1.64, "electronic_permittivity": 2.68, "refractive_index_at_589_nm": 1.65, "refractive_index_at_589_nm_by_polarisation": {"along a": 1.63, "along b": 1.66, "along c": 1.67}, "birefringence_at_long_wavelengths": 0.034, "birefringence_at_589_nm": 0.035, "abbe_number": 59, "onset_of_direct_absorption_at_1_per_μm_eV": 5.88, "onset_above_band_gap_eV": 0.97, "onset_of_direct_absorption_at_10_per_μm_eV": 7.48, "direct_absorption_at_589_nm_per_μm": 0, "efficiency_of_an_ideal_solar_cell_0.5_μm_thick_by_direct_absorption_percent": 0.0}, "ground_state": {"method": "r²SCAN", "program": "dft", "energy_above_hull_meV_per_atom": 0, "magnetic_order": "none"}, "notes_on_the_results": {"notes": ["Every transition is moved up by 1.13 eV, which makes the least direct gap 4.90 eV, as in HSE06. That is also its band gap.", "The transition across r²SCAN's least direct gap, at Γ, is forbidden or nearly so: its Kane energy 2|p|²/m is under 0.01 eV. No transition at that point up to 3.0 eV higher has a mean Kane energy of 1 eV.", "Direct absorption that is under 1 per μm, but can still matter in a thick piece, begins at the least direct gap of 4.90 eV.", "Some polarisation reaches 1 per μm at 5.82 eV, and at 6.15 eV all of them do, a spread of 0.34 eV. By axis, it is first reached at 6.15 eV along a, 5.82 eV along b and 5.82 eV along c.", "Up to 12 eV, the mean ε₂, smoothed by 0.1 eV, has peaks of 3.0 at 8.5 eV and 2.6 at 10.5 eV.", "The onsets share the error of HSE06's gap. In our tests on crystals other than halides to which it gave 4 to 6 eV, HSE06 missed 14 measured band gaps by 0.4 eV on average, nearly always too narrow, and 28 edges of absorption by as much, either way."]}, "run_times": {"this_property": ["HSE06 single point with band energies (24 atoms, 18 k-points, bands at 6 k-points): 25 s on 16 vCPUs (Intel Xeon).", "r²SCAN single point with independent-particle optics (24 atoms, 48 k-points, 24-point k-mesh for the optics, 177 bands, k·p interpolation between the k-points): 84 s on 4 vCPUs (Intel Xeon).", "r²SCAN single point with independent-particle optics (24 atoms, 48 k-points, 1 k-point for the optics, 52 empty bands): 34 s on 4 vCPUs (Intel Xeon).", "Together these used 15 vCPU-minutes."]}}